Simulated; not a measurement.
{"formula": "Hf2FeAu", "space_group": "P4/mmm", "property": "magnetic ground state among collinear orders", "method": {"name": "r²SCAN", "program": "dft", "known_error": "On metals of V to Ni other than oxides and halides in our tests, it told rightly whether a magnet has a net moment or is an antiferromagnet in 82 of 96, made strong magnets' net moments 14% too large on average, and gave moments to 13 of 22 that have no magnetic order. Its competing phases and elements may have used any of our builds. Put on one zero, their energies agreed within 0.13 meV per atom in nine of ten, but about one magnetic run in fifty ended in another state."}, "notes": ["The moments are spins alone, and a site's is that within a sphere whose radius is about 0.4 of its atom's shortest bond.", "The values with spin–orbit coupling rest on a further run, with no atom moved and the spins started along c. All the others leave it out.", "r²SCAN puts the magnetic metals Cr, Fe and Co too low in energy beside many of their compounds, so one that has been made can seem unstable, most of all where that element is among its competing phases.", "Plain r²SCAN's moments in the antiferromagnetic metals that we tested were about right where the measured ones are large, but 1 to 2 μB too high where those are about 2 μB or less. Plain r²SCAN also gives moments, small or large, to many metals that have no magnetic order."], "caution": "Some of these results are doubtful; see the notes after them.", "values": {"magnetic_order": "antiferromagnetic", "kind_of_order_is_decided_in_this_method": true, "net_moment_μB_per_formula_unit": 0.0, "site_moments_μB": {"Hf": [0.27, -0.27], "Fe": [1.88, -1.88]}, "with_spin_orbit": {"sizes_of_spin_moments_μB": {"Hf": 0.27, "Fe": 1.88}}, "without_it_on_the_same_k_points": {"sizes_of_spin_moments_μB": {"Hf": 0.28, "Fe": 1.88}}, "list_of_orders": [{"order": "the ground state's order (spins opposed in none of the Fe–Fe pairs at 3.27 Å, none at 4.62 Å and all at 6.64 Å)", "energy_meV_per_magnetic_atom": -15.5}, {"order": "spins opposed in none of the Fe–Fe pairs at 3.27 Å, none at 4.62 Å and half at 6.64 Å", "energy_meV_per_magnetic_atom": -3.0}, {"order": "parallel spins", "energy_meV_per_magnetic_atom": 0}, {"order": "spins opposed in half of the Fe–Fe pairs at 3.27 Å, all at 4.62 Å and all at 6.64 Å", "energy_meV_per_magnetic_atom": 132}, {"order": "spins opposed in all of the Fe–Fe pairs at 3.27 Å, none at 4.62 Å and none at 6.64 Å", "energy_meV_per_magnetic_atom": 218}]}, "structure": {"cell": {"a": 3.234, "c": 6.78}, "sites": [["Hf", "2g", 0, 0, 0.2258], ["Fe", "1c", 0.5, 0.5, 0], ["Au", "1d", 0.5, 0.5, 0.5]], "relaxed_in": "r²SCAN", "starting_structure": "a calculated one from the Alexandria database"}, "ground_state": {"method": "r²SCAN", "program": "dft", "energy_above_hull_meV_per_atom": 75}, "notes_on_the_results": {"notes": ["By their coarse meshes of k-points, the list's energies can be several meV off.", "Spins are parallel out to 6.47 Å, and opposed in all of the Fe–Fe pairs at 6.78 Å and in none at 7.23 Å. The spins form alternating (001) layers, 6.8 Å apart.", "This is the lowest state found from 13 collinear starts. The list's distances and energies, per Fe, are from rougher runs with fewer k-points, on the structure relaxed from parallel spins. With the two compared states relaxed and with the full k-points, this state lies 28 meV per Fe below parallel spins. The list leaves out further states, from +154 up."]}}